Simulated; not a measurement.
{"formula": "AgAl(SO4)2", "space_group": "C2/m", "property": "band gap under pressure", "method": {"name": "r²SCAN, from cells of slightly less and more volume with the shape and atoms relaxed, at 0 K", "program": "dft", "known_error": "In our tests of r²SCAN on nine mostly stiff crystals without moments, the gap's dE/d ln V was on average 1.0 eV from the measured one and its dE/dP 7 meV per GPa, though a soft crystal's error per GPa can be many times that."}, "notes": ["The remaining notes are on the crystal's structure and ground state.", "r²SCAN puts Cu's and Ag's filled d levels too high, so such a compound's gap is typically 0.8 to 1.5 eV too narrow, and can close."], "caution": "Some of these results are doubtful; see the notes after them.", "structure": {"cell": {"a": 7.917, "b": 5.048, "c": 7.249, "beta": 88.93}, "sites": [["Ag", "2a", 0, 0, 0], ["Al", "2c", 0, 0, 0.5], ["S", "4i", 0.3564, 0, 0.29], ["O", "4i", 0.2275, 0, 0.4394], ["O", "4i", 0.2888, 0, 0.1065], ["O", "8j", 0.0347, 0.2613, 0.6851]], "relaxed_in": "r²SCAN", "starting_structure": "a calculated one, made by putting other elements into a structure from the Materials Project or the Crystallography Open Database and relaxing it with the learned potential PET-OMat"}, "values": {"gap_slope_with_pressure_meV_per_GPa": 92.6, "gap_slope_with_log_volume_eV": -3.31, "least_direct_gap_slope_with_log_volume_eV": null, "hydrostatic_bulk_modulus_GPa": 35.8}, "ground_state": {"method": "r²SCAN", "program": "dft", "energy_above_hull_meV_per_atom": 5, "band_gap_eV": 4.11, "magnetic_order": "none"}, "notes_on_the_results": {"notes": ["With 2% less and more volume (steps of 0.02 in ln V), and the shape and atoms relaxed, the pressure changes by +0.83 and −0.60 GPa, which is a bulk modulus of 35.8 GPa. Each 1% of volume changes a by 0.28%, b by 0.03% and c by 0.67%, and the angles too.", "The r²SCAN gap changes by +74 meV when squeezed and by −58 meV when stretched, so dE/d ln V is −3.31 eV and dE/dP is 92.6 meV per GPa.", "The least direct gap changes by +5 meV when squeezed and by −71 meV when stretched. Those make no single slope. The squeezed side alone gives a dE/d ln V of −0.23 eV and the stretched side −3.57, and neither counts as a result."]}, "run_times": {"this_property": ["r²SCAN relaxation in a fixed cell, 9 runs (12 atoms, 288 k-points): from 10 s (3 steps) to 20 s (4 steps) on 16 vCPUs (AMD EPYC), summing to 2.2 min.", "r²SCAN single point with band energies, 3 runs (12 atoms, 60 k-points): from 12 s (bands at 44 k-points) to 13 s (bands at 55 k-points) on 4 vCPUs (AMD EPYC), summing to 37 s.", "Together these used 38 vCPU-minutes."]}}